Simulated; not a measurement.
{"material": "amorphous Lu₂O₃ on InGaSb₂", "family": "amorphous insulators on silicon, germanium and other cubic channels", "design": {"channel": "InGaSb2", "host": "Lu", "guest": null, "share": 0.5, "nitrogen": 0}, "what": "one periodic stack of amorphous Lu₂O₃ and InGaSb₂(001), with two interfaces", "formula": "Ga24In24Lu64O108Sb40", "method": "A stack is periodic, with two abrupt interfaces on InGaSb₂(001), and has no native oxide, interlayer, hydrogen or fixed charge. Both of the channel's faces end in Ga and In. The insulator has just enough extra anions to take the electrons of the faces' cut bonds. The channel is an unstrained, ordered cell of eight atoms, and not a random alloy. The insulator was melted and quenched between the faces by the learned potential PET-MAD, with every mass set to 25 u, under restraints that keep the channel whole, its back bonds free of anions, the anions apart and the film unpolarised. Then r²SCAN relaxed it for up to about eight steps at one k-point, with the channel's inner planes held, and lined up the two sides by the potentials at their atoms. The insulator's edges are medians over 6 cells of the glass alone, which PET-MAD quenched and r²SCAN relaxed. They are from PBE0 with 1/ε∞ of exact exchange, in one snapshot of PET-MAD's zero-point and 300 K vibrations. The channel's edges are HSE06's at r²SCAN's lattice, with the valence edge raised as spin–orbit coupling raises r²SCAN's. The code is our DFT code, but for the channel's lattice and spin–orbit shift and the glass's ε∞, which are VASP's.", "check_against_measurements": {"summary": "This method failed its check, against internal photoemission from one group on 12 channels and photoemission from seven groups on silicon. Between channels, a change in the insulator's conduction edge over the channel's valence edge was 0.68 eV off (root mean square), where 0.5 was allowed and predicting no change gives 0.70. A change of insulator was 0.69 eV off for electrons, against 0.64, and 0.87 for holes, against 0.92. Without silica, both were about twice as far off as predicting no change. Against internal photoemission, the conduction edges of insulators other than silica lay 0.5 eV too low on silicon, on average, and 0.5 eV too high on germanium. Barriers for holes were 0.7 eV too high on average, and Al₂O₃'s and HfO₂'s on silicon 0.9 to 2.3 eV too high. Nine of the alloy channels weren't compared, SiGe among them. The channel's gap, which the barrier for electrons subtracts, is unchecked, as are the density, the permittivity and the bonds.", "properties": {}}, "caveats": ["The potential feels no long-range field, and it sets where the ions near the interface end up, and so the interface's dipole. Melting eight pairs again in r²SCAN moved their mean barriers by up to 0.7 eV, and the standard errors leave that out.", "A stack has a gap if r²SCAN gives it over 0.3 eV at its one k-point. The others are averaged in, and the mean is unsound if they are the majority.", "By our own rule, a cell is partly crystallised if its cations' strongest Bragg peak is over half a perfect crystal's. Glassy ones have 0.15 to 0.4 of it, and some lie between.", "The hybrid's gaps of these glasses can miss those of real films by about 2 eV either way. Silica's is 9.9 eV against a measured 8.9 (Afanas'ev and Stesmans, 2000)."], "caution": "Some of these results are doubtful; see the notes after them.", "this_stack": {"electron_barrier_ev": 3.17, "hole_barrier_ev": 2.204, "r2scan_gap_at_one_k_point_ev": 0.967}, "mean_of_all_stacks": {"electron_barrier_ev": 2.675, "hole_barrier_ev": 2.699, "percent_with_a_gap": 90.0}, "partly_crystallised": false, "strongest_bragg_peak_of_the_cations": 0.357, "mean_atom_of_the_channel_faces": {"bonds_to_insulator_anions": 1.938, "bonds_to_insulator_cations": 0.125, "bonds_along_the_face": 0.0, "share_with_under_four_bonds": 0.125}, "largest_force_left_ev_angstrom": 0.091, "quench_ps": 14.1, "structure_from_learned_potential": {"lattice_angstrom": [[12.697, 0.0, 0.0], [0.0, 12.697, 0.0], [0.0, 0.0, 33.005]], "sites_fractional": [["Ga", 0.0323, 0.0205, 0.4868], ["In", 0.2293, 0.2422, 0.4934], ["Ga", 0.0243, 0.4925, 0.4812], ["In", 0.2905, 0.7842, 0.4587], ["Ga", 0.4793, 0.9832, 0.4735], ["In", 0.8014, 0.3174, 0.4889], ["Ga", 0.5131, 0.4997, 0.489], ["In", 0.7343, 0.7399, 0.4744], ["Sb", 0.1348, 0.3738, 0.4309], ["Sb", 0.375, 0.1358, 0.4365], ["Sb", 0.115, 0.889, 0.4294], ["Sb", 0.4101, 0.6197, 0.4304], ["Sb", 0.6246, 0.3764, 0.439], ["Sb", 0.8886, 0.1357, 0.4411], ["Sb", 0.6199, 0.8818, 0.4271], ["Sb", 0.8927, 0.6221, 0.4364], ["Ga", 0.0026, 0.2513, 0.3867], ["In", 0.2568, 0.0104, 0.3834], ["Ga", 0.9996, 0.752, 0.3848], ["In", 0.2594, 0.507, 0.3841], ["Ga", 0.501, 0.2487, 0.3868], ["In", 0.7625, 0.0141, 0.3857], ["Ga", 0.5073, 0.7541, 0.3814], ["In", 0.7515, 0.5021, 0.3859], ["Sb", 0.1164, 0.125, 0.3366], ["Sb", 0.3836, 0.375, 0.3366], ["Sb", 0.1164, 0.625, 0.3366], ["Sb", 0.3836, 0.875, 0.3366], ["Sb", 0.6164, 0.125, 0.3366], ["Sb", 0.8836, 0.375, 0.3366], ["Sb", 0.6164, 0.625, 0.3366], ["Sb", 0.8836, 0.875, 0.3366], ["Ga", 0.0, 0.0, 0.2885], ["In", 0.25, 0.25, 0.2885], ["Ga", 0.0, 0.5, 0.2885], ["In", 0.25, 0.75, 0.2885], ["Ga", 0.5, 0.0, 0.2885], ["In", 0.75, 0.25, 0.2885], ["Ga", 0.5, 0.5, 0.2885], ["In", 0.75, 0.75, 0.2885], ["Sb", 0.1164, 0.375, 0.2404], ["Sb", 0.3836, 0.125, 0.2404], ["Sb", 0.1164, 0.875, 0.2404], ["Sb", 0.3836, 0.625, 0.2404], ["Sb", 0.6164, 0.375, 0.2404], ["Sb", 0.8836, 0.125, 0.2404], ["Sb", 0.6164, 0.875, 0.2404], ["Sb", 0.8836, 0.625, 0.2404], ["Ga", 0.0, 0.25, 0.1924], ["In", 0.25, 0.0, 0.1924], ["Ga", 0.0, 0.75, 0.1924], ["In", 0.25, 0.5, 0.1924], ["Ga", 0.5, 0.25, 0.1924], ["In", 0.75, 0.0, 0.1924], ["Ga", 0.5, 0.75, 0.1924], ["In", 0.75, 0.5, 0.1924], ["Sb", 0.1164, 0.125, 0.1443], ["Sb", 0.3836, 0.375, 0.1443], ["Sb", 0.1164, 0.625, 0.1443], ["Sb", 0.3836, 0.875, 0.1443], ["Sb", 0.6164, 0.125, 0.1443], ["Sb", 0.8836, 0.375, 0.1443], ["Sb", 0.6164, 0.625, 0.1443], ["Sb", 0.8836, 0.875, 0.1443], ["Ga", 0.0019, 0.999, 0.095], ["In", 0.2466, 0.2508, 0.0976], ["Ga", 0.0006, 0.5016, 0.0984], ["In", 0.2542, 0.7448, 0.0958], ["Ga", 0.4947, 0.0066, 0.0969], ["In", 0.7439, 0.254, 0.0953], ["Ga", 0.5018, 0.5012, 0.0933], ["In", 0.7473, 0.7503, 0.097], ["Sb", 0.1135, 0.3775, 0.05], ["Sb", 0.3629, 0.1145, 0.0481], ["Sb", 0.113, 0.8602, 0.0476], ["Sb", 0.3752, 0.6165, 0.0418], ["Sb", 0.6087, 0.3689, 0.0423], ["Sb", 0.8777, 0.1243, 0.0496], ["Sb", 0.6116, 0.8801, 0.0497], ["Sb", 0.8689, 0.6068, 0.0521], ["Ga", 0.9717, 0.2734, 0.0069], ["In", 0.2545, 0.9611, 0.9964], ["Ga", 0.965, 0.7442, 0.0082], ["In", 0.259, 0.456, 0.9943], ["Ga", 0.458, 0.2537, 0.0009], ["In", 0.766, 0.978, 0.0027], ["Ga", 0.4581, 0.7893, 0.0095], ["In", 0.7668, 0.4741, 0.9958], ["O", 0.9714, 0.6968, 0.774], ["O", 0.3857, 0.6471, 0.5676], ["Lu", 0.8705, 0.7338, 0.8256], ["O", 0.8179, 0.2678, 0.5507], ["Lu", 0.2772, 0.5593, 0.531], ["Lu", 0.4094, 0.4668, 0.9175], ["Lu", 0.2264, 0.9275, 0.7104], ["Lu", 0.0829, 0.7692, 0.537], ["O", 0.5998, 0.5348, 0.5315], ["O", 0.8344, 0.4759, 0.7686], ["Lu", 0.8788, 0.6451, 0.6261], ["O", 0.2938, 0.9437, 0.6522], ["O", 0.5891, 0.0354, 0.5988], ["O", 0.537, 0.5546, 0.6128], ["Lu", 0.9248, 0.8756, 0.9368], ["Lu", 0.5009, 0.7175, 0.7153], ["O", 0.6229, 0.0832, 0.7813], ["O", 0.3923, 0.3837, 0.6124], ["Lu", 0.9044, 0.4737, 0.8278], ["O", 0.9958, 0.6205, 0.8506], ["O", 0.3925, 0.3642, 0.9738], ["Lu", 0.9238, 0.3015, 0.9168], ["O", 0.7671, 0.0356, 0.8457], ["O", 0.0593, 0.931, 0.6309], ["O", 0.8745, 0.3572, 0.9802], ["Lu", 0.7167, 0.8171, 0.6698], ["O", 0.2366, 0.5583, 0.8421], ["Lu", 0.4276, 0.0351, 0.9308], ["Lu", 0.4089, 0.4212, 0.7205], ["O", 0.9758, 0.1236, 0.5882], ["O", 0.9714, 0.1539, 0.8818], ["Lu", 0.3066, 0.0936, 0.7724], ["Lu", 0.3444, 0.8304, 0.7951], ["Lu", 0.8446, 0.6425, 0.7327], ["O", 0.1479, 0.3479, 0.5344], ["O", 0.4807, 0.618, 0.9142], ["O", 0.5692, 0.4055, 0.9065], ["Lu", 0.2443, 0.3188, 0.5897], ["Lu", 0.5946, 0.7095, 0.8051], ["O", 0.7492, 0.6725, 0.7863], ["O", 0.7843, 0.188, 0.7359], ["O", 0.295, 0.514, 0.7586], ["Lu", 0.0448, 0.2385, 0.8311], ["Lu", 0.5669, 0.2255, 0.644], ["O", 0.0149, 0.9244, 0.5286], ["O", 0.6786, 0.7683, 0.5296], ["O", 0.5228, 0.6016, 0.7635], ["Lu", 0.9081, 0.5999, 0.9116], ["O", 0.5988, 0.203, 0.866], ["O", 0.6793, 0.3184, 0.8026], ["O", 0.5118, 0.8264, 0.5861], ["Lu", 0.0651, 0.8449, 0.7783], ["Lu", 0.5091, 0.0735, 0.8361], ["O", 0.5488, 0.8671, 0.6793], ["Lu", 0.5286, 0.341, 0.8358], ["O", 0.1787, 0.095, 0.8566], ["O", 0.9419, 0.3931, 0.5079], ["O", 0.7477, 0.9493, 0.7197], ["Lu", 0.7014, 0.9125, 0.8855], ["O", 0.3446, 0.7866, 0.7283], ["Lu", 0.447, 0.1232, 0.5631], ["O", 0.05, 0.5823, 0.6354], ["O", 0.9538, 0.1117, 0.7975], ["O", 0.1948, 0.1733, 0.6288], ["O", 0.0444, 0.9716, 0.9146], ["O", 0.0678, 0.8802, 0.8399], ["O", 0.9486, 0.0943, 0.6848], ["O", 0.9854, 0.4569, 0.9044], ["O", 0.1947, 0.7293, 0.7814], ["O", 0.3974, 0.879, 0.9734], ["O", 0.4255, 0.1359, 0.6299], ["O", 0.4271, 0.9806, 0.7943], ["Lu", 0.6523, 0.4823, 0.7751], ["O", 0.8786, 0.755, 0.6828], ["Lu", 0.1641, 0.3786, 0.7545], ["Lu", 0.1887, 0.9379, 0.8758], ["Lu", 0.0485, 0.4941, 0.5776], ["O", 0.576, 0.5181, 0.8349], ["O", 0.2447, 0.4929, 0.9342], ["Lu", 0.5916, 0.6727, 0.5738], ["Lu", 0.1093, 0.5979, 0.8015], ["O", 0.197, 0.1085, 0.7178], ["O", 0.0963, 0.14, 0.5075], ["Lu", 0.354, 0.8142, 0.5547], ["O", 0.5502, 0.037, 0.518], ["Lu", 0.6154, 0.2563, 0.9245], ["O", 0.9759, 0.7175, 0.9527], ["Lu", 0.0053, 0.252, 0.5441], ["Lu", 0.3901, 0.5429, 0.8116], ["O", 0.9071, 0.3237, 0.6627], ["O", 0.0823, 0.5805, 0.5215], ["O", 0.7796, 0.9969, 0.554], ["Lu", 0.7736, 0.0854, 0.6781], ["Lu", 0.6429, 0.5682, 0.8927], ["Lu", 0.2056, 0.9997, 0.6049], ["O", 0.3941, 0.0552, 0.7183], ["Lu", 0.923, 0.9613, 0.5852], ["Lu", 0.962, 0.9072, 0.6817], ["O", 0.7612, 0.5571, 0.9426], ["O", 0.2232, 0.4998, 0.5867], ["O", 0.0962, 0.5321, 0.7304], ["Lu", 0.9439, 0.9933, 0.8499], ["O", 0.8666, 0.5281, 0.6841], ["O", 0.8568, 0.835, 0.8804], ["O", 0.4623, 0.5525, 0.6851], ["Lu", 0.017, 0.4646, 0.6787], ["Lu", 0.528, 0.4123, 0.5748], ["O", 0.8239, 0.9418, 0.6407], ["Lu", 0.7629, 0.2107, 0.8458], ["O", 0.8896, 0.8681, 0.0016], ["O", 0.2615, 0.6542, 0.6569], ["O", 0.5674, 0.2446, 0.5713], ["Lu", 0.3218, 0.1841, 0.6798], ["O", 0.6722, 0.6665, 0.7015], ["Lu", 0.8405, 0.3452, 0.7241], ["Lu", 0.6271, 0.5236, 0.6667], ["Lu", 0.6058, 0.2368, 0.744], ["Lu", 0.0387, 0.1275, 0.7388], ["Lu", 0.148, 0.4619, 0.8821], ["Lu", 0.2261, 0.6588, 0.7202], ["O", 0.4779, 0.2787, 0.6967], ["O", 0.4317, 0.7039, 0.8286], ["O", 0.1927, 0.2348, 0.793], ["O", 0.8835, 0.8943, 0.7981], ["O", 0.0331, 0.2241, 0.9607], ["O", 0.5337, 0.9514, 0.8912], ["O", 0.0448, 0.9589, 0.733], ["Lu", 0.0254, 0.1979, 0.6416], ["Lu", 0.5427, 0.9791, 0.7357], ["Lu", 0.7085, 0.1438, 0.5688], ["O", 0.0698, 0.4249, 0.8142], ["O", 0.6099, 0.1173, 0.6932], ["O", 0.7701, 0.2462, 0.9099], ["O", 0.628, 0.7559, 0.8694], ["Lu", 0.112, 0.1324, 0.9175], ["O", 0.252, 0.0281, 0.9393], ["O", 0.4951, 0.3915, 0.7747], ["O", 0.3945, 0.1305, 0.8832], ["O", 0.8809, 0.4998, 0.593], ["O", 0.2392, 0.7227, 0.5141], ["O", 0.4037, 0.4476, 0.5198], ["O", 0.0203, 0.3072, 0.7307], ["O", 0.0515, 0.3356, 0.6026], ["O", 0.357, 0.9797, 0.5756], ["O", 0.4216, 0.2009, 0.8073], ["Lu", 0.6308, 0.9199, 0.5529], ["O", 0.7414, 0.1904, 0.6277], ["Lu", 0.2929, 0.2334, 0.851], ["O", 0.8942, 0.3177, 0.8461], ["O", 0.7978, 0.5802, 0.862], ["O", 0.5144, 0.1607, 0.9621], ["Lu", 0.1294, 0.7428, 0.6341], ["O", 0.3958, 0.8757, 0.4942], ["O", 0.6517, 0.3878, 0.626], ["Lu", 0.7902, 0.027, 0.7748], ["O", 0.9855, 0.7438, 0.5884], ["O", 0.3275, 0.8588, 0.8654], ["O", 0.6709, 0.3965, 0.7168], ["Lu", 0.3659, 0.5556, 0.6244], ["O", 0.3164, 0.2153, 0.5461], ["O", 0.2239, 0.9445, 0.7772], ["O", 0.1223, 0.7902, 0.6967], ["O", 0.1497, 0.2919, 0.883], ["Lu", 0.4609, 0.9582, 0.6332], ["Lu", 0.8098, 0.3552, 0.611], ["O", 0.3741, 0.392, 0.8598], ["O", 0.5469, 0.8236, 0.7642], ["O", 0.7688, 0.9572, 0.9409], ["O", 0.2653, 0.3366, 0.7047], ["O", 0.1961, 0.8249, 0.5814], ["Lu", 0.4592, 0.7719, 0.8864], ["O", 0.7173, 0.699, 0.6185]]}, "structure_after_r2scan": {"lattice_angstrom": [[12.697, 0.0, 0.0], [0.0, 12.697, 0.0], [0.0, 0.0, 33.005]], "sites_fractional": [["Ga", 0.0352, 0.0135, 0.4836], ["In", 0.2295, 0.2448, 0.4932], ["Ga", 0.0132, 0.4899, 0.4795], ["In", 0.2867, 0.7793, 0.4586], ["Ga", 0.4851, 0.9716, 0.4778], ["In", 0.797, 0.3087, 0.4889], ["Ga", 0.4869, 0.4856, 0.4867], ["In", 0.7268, 0.7415, 0.4734], ["Sb", 0.1326, 0.3728, 0.4314], ["Sb", 0.3811, 0.1315, 0.4396], ["Sb", 0.1176, 0.8856, 0.4264], ["Sb", 0.41, 0.6222, 0.428], ["Sb", 0.6201, 0.3714, 0.4398], ["Sb", 0.8901, 0.1346, 0.4401], ["Sb", 0.6186, 0.883, 0.4256], ["Sb", 0.8884, 0.6254, 0.4363], ["Ga", 0.0029, 0.2515, 0.3866], ["In", 0.2611, 0.0139, 0.3842], ["Ga", 0.9987, 0.7508, 0.3841], ["In", 0.2579, 0.5058, 0.3847], ["Ga", 0.5001, 0.2449, 0.3878], ["In", 0.7629, 0.0154, 0.3858], ["Ga", 0.5072, 0.755, 0.3804], ["In", 0.7478, 0.499, 0.3872], ["Sb", 0.1164, 0.125, 0.3366], ["Sb", 0.3836, 0.375, 0.3366], ["Sb", 0.1164, 0.625, 0.3366], ["Sb", 0.3836, 0.875, 0.3366], ["Sb", 0.6164, 0.125, 0.3366], ["Sb", 0.8836, 0.375, 0.3366], ["Sb", 0.6164, 0.625, 0.3366], ["Sb", 0.8836, 0.875, 0.3366], ["Ga", 0.0, 0.0, 0.2885], ["In", 0.25, 0.25, 0.2885], ["Ga", 0.0, 0.5, 0.2885], ["In", 0.25, 0.75, 0.2885], ["Ga", 0.5, 0.0, 0.2885], ["In", 0.75, 0.25, 0.2885], ["Ga", 0.5, 0.5, 0.2885], ["In", 0.75, 0.75, 0.2885], ["Sb", 0.1164, 0.375, 0.2404], ["Sb", 0.3836, 0.125, 0.2404], ["Sb", 0.1164, 0.875, 0.2404], ["Sb", 0.3836, 0.625, 0.2404], ["Sb", 0.6164, 0.375, 0.2404], ["Sb", 0.8836, 0.125, 0.2404], ["Sb", 0.6164, 0.875, 0.2404], ["Sb", 0.8836, 0.625, 0.2404], ["Ga", 0.0, 0.25, 0.1924], ["In", 0.25, 0.0, 0.1924], ["Ga", 0.0, 0.75, 0.1924], ["In", 0.25, 0.5, 0.1924], ["Ga", 0.5, 0.25, 0.1924], ["In", 0.75, 0.0, 0.1924], ["Ga", 0.5, 0.75, 0.1924], ["In", 0.75, 0.5, 0.1924], ["Sb", 0.1164, 0.125, 0.1443], ["Sb", 0.3836, 0.375, 0.1443], ["Sb", 0.1164, 0.625, 0.1443], ["Sb", 0.3836, 0.875, 0.1443], ["Sb", 0.6164, 0.125, 0.1443], ["Sb", 0.8836, 0.375, 0.1443], ["Sb", 0.6164, 0.625, 0.1443], ["Sb", 0.8836, 0.875, 0.1443], ["Ga", 0.0011, 0.999, 0.0954], ["In", 0.2453, 0.2514, 0.0973], ["Ga", 0.9998, 0.502, 0.0986], ["In", 0.2538, 0.7449, 0.0958], ["Ga", 0.4928, 0.0075, 0.097], ["In", 0.7437, 0.2538, 0.095], ["Ga", 0.5023, 0.5005, 0.0934], ["In", 0.7459, 0.7511, 0.0965], ["Sb", 0.1095, 0.3762, 0.0499], ["Sb", 0.3601, 0.1125, 0.0485], ["Sb", 0.1103, 0.8595, 0.0483], ["Sb", 0.3735, 0.613, 0.0425], ["Sb", 0.6079, 0.3689, 0.0426], ["Sb", 0.877, 0.1219, 0.0497], ["Sb", 0.6085, 0.8805, 0.0495], ["Sb", 0.8659, 0.604, 0.0524], ["Ga", 0.9694, 0.2703, 0.0064], ["In", 0.2505, 0.9597, 0.997], ["Ga", 0.9631, 0.7427, 0.0095], ["In", 0.2574, 0.453, 0.9954], ["Ga", 0.4588, 0.2506, 0.0024], ["In", 0.7648, 0.9753, 0.0029], ["Ga", 0.4546, 0.7859, 0.0103], ["In", 0.7656, 0.4714, 0.9948], ["O", 0.9625, 0.6906, 0.7732], ["O", 0.3805, 0.6399, 0.5675], ["Lu", 0.8606, 0.7268, 0.8251], ["O", 0.8148, 0.2543, 0.549], ["Lu", 0.2606, 0.5562, 0.5324], ["Lu", 0.4077, 0.4614, 0.9187], ["Lu", 0.2139, 0.921, 0.7103], ["Lu", 0.0743, 0.7648, 0.5361], ["O", 0.5657, 0.5177, 0.5314], ["O", 0.8318, 0.4749, 0.7673], ["Lu", 0.8586, 0.6532, 0.6201], ["O", 0.2842, 0.9562, 0.6539], ["O", 0.5894, 0.0252, 0.6044], ["O", 0.5449, 0.5518, 0.6155], ["Lu", 0.9219, 0.8697, 0.9374], ["Lu", 0.4948, 0.7113, 0.7143], ["O", 0.6181, 0.073, 0.7822], ["O", 0.3964, 0.3844, 0.6084], ["Lu", 0.8993, 0.4719, 0.8268], ["O", 0.9892, 0.6198, 0.8508], ["O", 0.3897, 0.3601, 0.976], ["Lu", 0.923, 0.3008, 0.9163], ["O", 0.7618, 0.0262, 0.8477], ["O", 0.056, 0.9199, 0.6344], ["O", 0.8709, 0.3526, 0.9803], ["Lu", 0.7075, 0.8218, 0.668], ["O", 0.2305, 0.5594, 0.8452], ["Lu", 0.4251, 0.032, 0.9326], ["Lu", 0.403, 0.4141, 0.7229], ["O", 0.9976, 0.1018, 0.5866], ["O", 0.967, 0.1516, 0.8802], ["Lu", 0.2967, 0.0884, 0.7746], ["Lu", 0.3397, 0.8235, 0.7942], ["Lu", 0.8335, 0.6423, 0.7308], ["O", 0.138, 0.3307, 0.5383], ["O", 0.4757, 0.6137, 0.915], ["O", 0.5669, 0.4015, 0.9081], ["Lu", 0.2532, 0.3113, 0.5881], ["Lu", 0.5854, 0.7016, 0.8046], ["O", 0.7395, 0.6662, 0.7845], ["O", 0.7816, 0.1757, 0.7382], ["O", 0.2857, 0.5046, 0.7612], ["Lu", 0.037, 0.2396, 0.827], ["Lu", 0.5647, 0.2123, 0.6461], ["O", 0.0116, 0.9165, 0.5242], ["O", 0.645, 0.7572, 0.5244], ["O", 0.5222, 0.5918, 0.7615], ["Lu", 0.9038, 0.602, 0.9109], ["O", 0.5981, 0.1967, 0.8668], ["O", 0.6799, 0.3108, 0.8036], ["O", 0.4923, 0.8208, 0.5893], ["Lu", 0.0584, 0.8377, 0.7795], ["Lu", 0.5052, 0.0672, 0.8376], ["O", 0.5413, 0.8676, 0.6816], ["Lu", 0.5254, 0.3328, 0.8362], ["O", 0.1824, 0.0884, 0.857], ["O", 0.9362, 0.3877, 0.5063], ["O", 0.7657, 0.9394, 0.7186], ["Lu", 0.6975, 0.9037, 0.8865], ["O", 0.3371, 0.7799, 0.7261], ["Lu", 0.4464, 0.1126, 0.5634], ["O", 0.0317, 0.5867, 0.6288], ["O", 0.9442, 0.1011, 0.799], ["O", 0.1906, 0.1817, 0.6283], ["O", 0.0382, 0.9687, 0.9145], ["O", 0.0643, 0.8771, 0.8405], ["O", 0.9474, 0.0951, 0.6842], ["O", 0.9827, 0.4588, 0.9072], ["O", 0.1902, 0.7232, 0.7807], ["O", 0.3909, 0.8748, 0.9752], ["O", 0.4208, 0.1327, 0.6296], ["O", 0.4201, 0.9762, 0.7953], ["Lu", 0.6507, 0.4752, 0.7766], ["O", 0.8689, 0.7502, 0.6787], ["Lu", 0.1571, 0.3729, 0.7554], ["Lu", 0.1865, 0.9318, 0.8765], ["Lu", 0.0324, 0.4788, 0.575], ["O", 0.5687, 0.5108, 0.8351], ["O", 0.242, 0.4859, 0.9356], ["Lu", 0.563, 0.6661, 0.5714], ["Lu", 0.105, 0.5949, 0.8036], ["O", 0.1876, 0.1032, 0.7188], ["O", 0.1008, 0.1314, 0.5033], ["Lu", 0.3436, 0.8146, 0.555], ["O", 0.5531, 0.014, 0.5241], ["Lu", 0.614, 0.2517, 0.9253], ["O", 0.9738, 0.713, 0.9546], ["Lu", 0.9979, 0.2326, 0.5419], ["Lu", 0.3792, 0.5352, 0.815], ["O", 0.9179, 0.3284, 0.6706], ["O", 0.0729, 0.5733, 0.5213], ["O", 0.7811, 0.9847, 0.5542], ["Lu", 0.7731, 0.0816, 0.6793], ["Lu", 0.638, 0.5642, 0.8921], ["Lu", 0.1916, 0.999, 0.6053], ["O", 0.3888, 0.0577, 0.7207], ["Lu", 0.9234, 0.943, 0.5854], ["Lu", 0.9486, 0.9013, 0.6836], ["O", 0.7566, 0.5551, 0.9422], ["O", 0.2115, 0.486, 0.5881], ["O", 0.0873, 0.5233, 0.7277], ["Lu", 0.9403, 0.9895, 0.8509], ["O", 0.8427, 0.5359, 0.6782], ["O", 0.85, 0.8184, 0.8833], ["O", 0.4517, 0.5436, 0.6851], ["Lu", 0.9973, 0.4821, 0.6764], ["Lu", 0.5437, 0.4022, 0.5802], ["O", 0.8204, 0.9439, 0.6396], ["Lu", 0.7631, 0.203, 0.8473], ["O", 0.8883, 0.8667, 0.0028], ["O", 0.2498, 0.6474, 0.655], ["O", 0.5691, 0.2331, 0.5722], ["Lu", 0.3156, 0.1764, 0.6811], ["O", 0.6636, 0.6669, 0.6961], ["Lu", 0.8441, 0.3299, 0.7309], ["Lu", 0.6256, 0.5092, 0.6716], ["Lu", 0.6008, 0.2319, 0.7456], ["Lu", 0.0295, 0.1173, 0.7398], ["Lu", 0.1424, 0.457, 0.8837], ["Lu", 0.2197, 0.6525, 0.7194], ["O", 0.4743, 0.2748, 0.6959], ["O", 0.4243, 0.6951, 0.8287], ["O", 0.1958, 0.2344, 0.7951], ["O", 0.8774, 0.886, 0.8004], ["O", 0.0315, 0.2219, 0.9605], ["O", 0.5292, 0.9447, 0.8929], ["O", 0.0348, 0.9504, 0.7342], ["Lu", 0.0224, 0.1924, 0.6398], ["Lu", 0.5286, 0.9758, 0.7383], ["Lu", 0.7083, 0.1309, 0.5708], ["O", 0.0678, 0.4256, 0.8162], ["O", 0.6084, 0.1096, 0.695], ["O", 0.769, 0.2439, 0.9108], ["O", 0.6216, 0.7478, 0.869], ["Lu", 0.1066, 0.1291, 0.9163], ["O", 0.2475, 0.0224, 0.9396], ["O", 0.4965, 0.3778, 0.7743], ["O", 0.3939, 0.1289, 0.8858], ["O", 0.8634, 0.5011, 0.5901], ["O", 0.2311, 0.7191, 0.5132], ["O", 0.356, 0.4462, 0.5026], ["O", 0.0049, 0.2877, 0.7517], ["O", 0.9976, 0.323, 0.5983], ["O", 0.3429, 0.9776, 0.5757], ["O", 0.4189, 0.195, 0.8097], ["Lu", 0.6411, 0.8963, 0.5642], ["O", 0.7513, 0.1864, 0.6284], ["Lu", 0.2892, 0.2298, 0.8527], ["O", 0.8895, 0.3183, 0.8467], ["O", 0.7913, 0.5736, 0.861], ["O", 0.514, 0.1567, 0.9641], ["Lu", 0.1167, 0.7397, 0.6344], ["O", 0.3876, 0.8715, 0.4942], ["O", 0.6542, 0.3779, 0.629], ["Lu", 0.7862, 0.0178, 0.7759], ["O", 0.965, 0.7589, 0.5854], ["O", 0.3237, 0.8528, 0.8642], ["O", 0.6705, 0.3865, 0.7191], ["Lu", 0.3624, 0.5498, 0.625], ["O", 0.3252, 0.2142, 0.5435], ["O", 0.2177, 0.9371, 0.7764], ["O", 0.1143, 0.7804, 0.6974], ["O", 0.1418, 0.2878, 0.8827], ["Lu", 0.4515, 0.9518, 0.6349], ["Lu", 0.8187, 0.3486, 0.6139], ["O", 0.3711, 0.3904, 0.8606], ["O", 0.5322, 0.816, 0.7648], ["O", 0.7655, 0.9514, 0.9416], ["O", 0.2604, 0.3274, 0.7068], ["O", 0.1847, 0.8209, 0.5811], ["Lu", 0.4538, 0.7663, 0.8862], ["O", 0.7071, 0.7438, 0.6076]]}, "definitions": "The barrier for holes is the channel's valence edge less the insulator's, and that for electrons is the insulator's conduction edge less the channel's. By our own rule, the glass's valence edge passes over one filled level for every 20 anions, which in oxides usually puts it 0.2 to 0.7 eV under the highest, and with nitrogen can put it further. Its conduction edge passes over up to as many empty levels that are spread over fewer than ten atoms.", "notes_on_the_results": {"caveats": ["The channel has next to no gap in this calculation, and any that the real one has would lower the barrier for electrons."]}, "run_times": ["r²SCAN and HSE06 on the channel's crystal in our DFT code (8 atoms): 296 s on 16 vCPUs (Intel Xeon).", "melt, quench and vibrations of the glass with PET-MAD, 6 runs (100 atoms): 776 to 1,995 s each on 4 vCPUs (AMD EPYC, Intel Xeon).", "r²SCAN relaxation of the glass in our DFT code, 6 runs (100 atoms): 135 to 831 s each on 16 vCPUs (AMD EPYC).", "levels of the glass in our DFT code, once with HSE06 and twice with dielectric-dependent PBE0, 6 runs (100 atoms): 531 to 915 s each on 16 vCPUs (AMD EPYC, Intel Xeon).", "melt and quench of the insulator on the channel with PET-MAD, 10 runs (260 atoms): 646 to 1,400 s each on 16 vCPUs (AMD EPYC, Intel Xeon).", "r²SCAN relaxation of the stack in our DFT code, 10 runs (260 atoms): 502 to 1,540 s each on 16 vCPUs (AMD EPYC, Intel Xeon)."]}